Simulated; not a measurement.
{"formula": "Y3Rh2Pt", "space_group": "P4/mmm", "property": "electric field gradients and quadrupole couplings", "method": {"name": "r²SCAN", "program": "dft", "known_error": "In our tests on 74 crystals, 83 quadrupole couplings of various elements lay typically 10% from the measured ones, and within 25% four times in five, though small ones can be far off."}, "notes": ["Spin–orbit coupling is left out, which can move the gradients at and beside Pt. In our tests it moved some heavy elements' by next to nothing, and Bi's in Bi₂Se₃ by over half."], "caution": "Some of these results are doubtful; see the notes after them.", "values": {"sites": null}, "structure": {"cell": {"a": 3.425, "c": 10.397}, "sites": [["Y", "1a", 0, 0, 0], ["Y", "2g", 0, 0, 0.3301], ["Rh", "2h", 0.5, 0.5, 0.1658], ["Pt", "1d", 0.5, 0.5, 0.5]], "relaxed_in": "r²SCAN", "starting_structure": "a calculated one from the Alexandria database"}, "ground_state": {"method": "r²SCAN", "program": "dft", "energy_above_hull_meV_per_atom": 26, "magnetic_order": "none"}, "notes_on_the_results": {"notes": ["The gradients are for atoms at rest. Vzz is the tensor's principal value of largest size, in 10²¹ V/m², and η its asymmetry. A site's number counts its element's sites in the structure's order. None is given as a value, since a gradient at Pt didn't settle.", "The gradient at Pt didn't settle, since its Vzz of about −3.38 changes by 1.11 on a coarser mesh of k-points.", "Vzz at other sites: Y1 −1.25, Y2 −0.47, Rh +0.62. Vzz at Y2 and Rh is unsure, since it changes much with the k-points.", "At another element's site that isn't called unsure, a coarser mesh of k-points may change the gradient by up to a quarter, or by 0.04 × 10²¹ V/m² where it is small."]}, "run_times": {"this_property": ["r²SCAN single point with electric field gradients (6 atoms, 3,240 k-points, 800 eV cutoff): 21 s on 16 vCPUs (AMD EPYC).", "r²SCAN single point with electric field gradients (6 atoms, 1,536 k-points, 800 eV cutoff): 40 s on 4 vCPUs (AMD EPYC).", "Together these used 8.3 vCPU-minutes."]}}